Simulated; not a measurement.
{"formula": "Sr2RhZn", "space_group": "Amm2", "property": "optical response and colour of a metal", "method": {"name": "r²SCAN", "program": "dft", "known_error": "In our tests on 21 metals, its reflectance near 633 nm missed the measured one by 4 percentage points in the median, but by 19 to 28 in copper, TiN and AuAl₂, and in an earlier test by 38 in VN."}, "notes": ["The spectrum is that of independent particles, without local fields or spin–orbit coupling. The free electrons' damping isn't calculated, but taken as 0.1 eV. The transitions between bands are smeared by 0.1 eV, and their lifetimes, which would smooth peaks and dips, are left out.", "A reflectance is a flat surface's at normal incidence, and the colour is that of its mirror reflection in daylight. They and ε are means over polarisations. The film is free-standing and has that mean ε, and the sunlight is AM1.5G. The sphere is far smaller than the wavelength, and a value for a range is a mean over photon energy. The dip is the lowest clear local minimum from 390 to 750 nm, and its place is only rough.", "The lowest plasmon is taken as the first energy at which ε₁ rises through zero with an ε₂ under 2, or under 5 if that zero is sharp. The strongest peak of energy loss can lie far higher."], "structure": {"cell": {"a": 4.369, "b": 4.521, "c": 11.47}, "sites": [["Sr", "2a", 0, 0, 0], ["Sr", "2b", 0.5, 0, 0.279], ["Rh", "2a", 0, 0, 0.6884], ["Zn", "2b", 0.5, 0, 0.5839]], "relaxed_in": "r²SCAN", "starting_structure": "a calculated one from the Alexandria database"}, "values": {"unscreened_plasma_energy_of_free_electrons_eV": 3.46, "least_unscreened_plasma_energy_over_polarisations_eV": 2.49, "polarisation_of_plasmon_and_onset": "along a", "lowest_plasmon_eV": 6.44, "interband_onset_eV": null, "reflectance_percent": {"450 nm": 49, "550 nm": 53, "633 nm": 50, "650 nm": 51}, "permittivity_at_633_nm": {"ε1": -1.5, "ε2": 13}, "dip_in_reflectance": {"wavelength_nm": 460, "reflectance_percent": 49}, "interband_ε2": {"0.5 eV": 21, "0.75 eV": 35, "1 eV": 24, "1.25 eV": 17, "1.5 eV": 17, "2 eV": 13, "3 eV": 8.7, "5 eV": 2.5}, "plasmonic_quality_−ε1/ε2_at_633_nm": 0.12, "colour_CIELAB": {"L*": 77, "a*": -2, "b*": 2, "C*": 3}, "sunlight_absorbed_by_an_opaque_piece_percent": 46, "daylight_through_a_10_nm_film_percent": 34, "width_of_hyperbolic_range_eV": 0.0, "absorption_of_a_small_sphere_in_water_um2_per_um3": {"400 to 700 nm": 22, "700 to 1350 nm": 7.7}, "mean_interband_ε2_from_800_to_2500_nm": 24}, "ground_state": {"method": "r²SCAN", "program": "dft", "energy_above_hull_meV_per_atom": 53, "magnetic_order": "none"}, "notes_on_the_results": {"notes": ["The free electrons' plasma energy is 3.46 eV (4.4 along a, 3.2 along b and 2.5 along c). The plasmon is given for light polarised along a, where the crystal conducts best. With the transitions between bands, the lowest plasmon lies at 6.44 eV, where that polarisation's ε₁ rises through zero and ε₂, with the free electrons' part, is 1.3. By axis, the lowest plasmons are: 6.44 eV along a, 4.46 eV (a zero at 1.26 eV is too damped) along b and 6.43 eV (a zero at 0.38 eV is too damped) along c.", "Up to 8 eV, the mean ε₂ of the transitions between bands has a local peak of 35 at 0.8 eV. For light polarised along a, the ε₂ of the transitions between bands is already over 1 at 0.3 eV, the lowest energy that is looked at, so no onset is given. A clear window, in which it stays under 1 just above the plasmon, is looked for only where the plasmon lies under 5 eV.", "At 633 nm, by axis, ε is −11 + 14i along a, 2.2 + 10i along b and 4.2 + 15i along c. Depending on the polarisation, it reflects 67% along a, 39% along b and 44% along c, a contrast of 28 points.", "Between 0.5 and 5 eV, a small sphere of it in water absorbs with its most prominent peak at 4.23 eV, where its cross-section for each volume is 161 μm² per μm³ and ε is −3.0 + 1.7i for the polarisation that absorbs most. The sphere's plasmon needs ε₁ near −3.5 and a small ε₂.", "From 4.46 eV to 6.44 eV, ε₁ is negative for one polarisation and positive for another, and that is the widest of several such stretches. But to count as hyperbolic it has to be larger in size than ε₂ in both, and no such range is 0.05 eV wide. Within that stretch it comes nearest at 6.20 eV, where ε is −0.08 + 1.6i along a, 0.79 + 2.8i along b and −0.37 + 1.8i along c.", "The remaining notes are on the crystal's structure and ground state.", "The crystal lies 53 meV per atom above another structure of this formula, one from Alexandria in space group R3m."]}, "run_times": {"this_property": ["r²SCAN single point with independent-particle optics (4 atoms, 576 k-points, 288-point k-mesh for the optics, 73 bands, k·p interpolation between the k-points): 72 s on 4 vCPUs (Intel Xeon)."]}}